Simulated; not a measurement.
{"formula": "C12H23PSe", "space_group": "P-1", "property": "band gap", "method": {"name": "HSE06, without phonons or spin–orbit coupling, but for the values that name the coupling", "program": "dft", "known_error": "In our tests on crystals of molecules or rare-gas atoms, HSE06's gap was 2 to 4.6 eV narrower than our G₀W₀'s and 3.8 narrower than one measured band gap, though 0.3 above one edge of absorption."}, "notes": ["Coordinates of k are in the reciprocal axes of the conventional cell."], "structure": {"cell": {"a": 7.238, "b": 8.939, "c": 10.005, "alpha": 110.81, "beta": 93.54, "gamma": 91.53}, "sites": [["C", "2i", 0.0065, 0.2215, 0.0741], ["C", "2i", 0.0233, 0.2024, 0.2201], ["C", "2i", 0.11, 0.3478, 0.344], ["C", "2i", 0.1792, 0.2045, 0.9889], ["C", "2i", 0.1795, 0.794, 0.4099], ["C", "2i", 0.2221, 0.9634, 0.5164], ["C", "2i", 0.2285, 0.5939, 0.1619], ["C", "2i", 0.2513, 0.7684, 0.2637], ["C", "2i", 0.3175, 0.3876, 0.3462], ["C", "2i", 0.3719, 0.2611, 0.0677], ["C", "2i", 0.4348, 0.2398, 0.3156], ["C", "2i", 0.4462, 0.1558, 0.1517], ["H", "2i", 0.0537, 0.663, 0.9098], ["H", "2i", 0.0298, 0.452, 0.3504], ["H", "2i", 0.0297, 0.7656, 0.3952], ["H", "2i", 0.0933, 0.3271, 0.4443], ["H", "2i", 0.0986, 0.8674, 0.9951], ["H", "2i", 0.1175, 0.8161, 0.7523], ["H", "2i", 0.0949, 0.0942, 0.2149], ["H", "2i", 0.0864, 0.5465, 0.1577], ["H", "2i", 0.1573, 0.2646, 0.9114], ["H", "2i", 0.1595, 0.9836, 0.6176], ["H", "2i", 0.17, 0.0524, 0.4738], ["H", "2i", 0.1911, 0.0777, 0.9244], ["H", "2i", 0.1751, 0.8421, 0.2141], ["H", "2i", 0.2404, 0.7085, 0.4535], ["H", "2i", 0.2573, 0.5813, 0.0521], ["H", "2i", 0.3613, 0.4763, 0.4515], ["H", "2i", 0.3712, 0.9886, 0.5412], ["H", "2i", 0.3678, 0.0404, 0.112], ["H", "2i", 0.3768, 0.1591, 0.3643], ["H", "2i", 0.3978, 0.8087, 0.2762], ["H", "2i", 0.4099, 0.8693, 0.8705], ["H", "2i", 0.4257, 0.7218, 0.6337], ["H", "2i", 0.4659, 0.2626, 0.9867], ["P", "2i", 0.3886, 0.4618, 0.2072], ["Se", "2i", 0.3356, 0.4347, 0.7448]], "relaxed_in": "r²SCAN+rVV10", "starting_structure": "a measured one from the Crystallography Open Database"}, "values": {"band_gap_eV": 5.0, "gap_type": "direct", "valence_top_at": "zone-boundary point k = (0, 0.5, 0)", "conduction_bottom_at": "zone-boundary point k = (0, 0.5, 0)", "least_direct_gap_eV": 5.0, "band_gap_with_spin_orbit_eV": 4.95}, "ground_state": {"method": "r²SCAN+rVV10", "program": "dft", "energy_above_hull_meV_per_atom": 48, "band_gap_eV": 4.24, "magnetic_order": "none"}, "notes_on_the_results": {"notes": ["The valence bands are as high at the zone-boundary point k = (0.5, 0, 0), to within 0.01 eV.", "The gap with spin–orbit coupling is HSE06's, less the 0.05 eV that the coupling takes from the gap in r²SCAN on this structure."]}, "run_times": {"this_property": ["HSE06 single point with band energies (74 atoms, 12 k-points, bands at 6 k-points): 45 s on 32 vCPUs (Intel Xeon).", "r²SCAN single point, 2 runs (74 atoms): 29 s (75 k-points) and 40 s (24 k-points) on 16 vCPUs (Intel Xeon).", "r²SCAN single point with band energies, 2 runs (74 atoms, 24 k-points): 15 s (bands at 29 k-points) and 48 s (bands at 78 k-points) on 16 vCPUs.", "r²SCAN+SOC single point with band energies (74 atoms, 24 k-points, with a search for the band edges over many further k-points): 39 s on 16 vCPUs (Intel Xeon).", "Together these used 70 vCPU-minutes.", "Of these, the runs added for a study of the band edges with spin–orbit coupling (methods run: r²SCAN, r²SCAN+SOC) used 46 vCPU-minutes.", "A calculation may also rest on runs that weren't added for it."]}}